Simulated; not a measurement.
{"formula": "Sc4Ge2O", "space_group": "I4/mmm", "property": "relaxed structure and formation energy", "method": {"name": "r²SCAN", "program": "dft", "known_error": "On alloys and other crystals with few anions or none in our tests, it missed measured formation enthalpies by 0.05 eV per atom and volumes by 1.5% on average."}, "notes": ["A learned potential took the relaxation's first steps, and DFT finished it. No distortion of lower symmetry was looked for, except any that an order of spins or orbitals brings, so the crystal may be unstable against one.", "The hull is built from a list of measured and predicted phases of these elements, in the same method. Most of those were relaxed by a learned potential and then loosely by DFT, which in a few left the potential's cell as it was.", "In our tests the cohesive energies of 22 transition metals missed by 0.4 eV per atom on average, and a compound carries its elements' errors in proportion.", "The states at the Fermi level are averaged over about 0.1 eV.", "A label such as Sc1 counts that element's sites, in the structure's order.", "The formation energy is relative to hcp Sc (ferromagnetic in r²SCAN, unlike the real metal; the moments lower it by about 40 meV per atom), diamond Ge and O₂ molecules.", "Our list of phases has no other structure of this formula, so none was compared.", "r²SCAN can give a metal moments that are too large, or that the real one lacks, and can choose the wrong order."], "values": {"formation_energy_eV_per_atom": -1.52, "energy_above_hull_meV_per_atom": 99, "cohesive_energy_eV_per_atom": 5.34, "band_gap_eV": 0.0, "states_at_fermi_level_per_eV_per_atom": 0.4, "unenhanced_sommerfeld_coefficient_mJ_per_K2_per_mol_of_atoms": 0.95, "density_g_per_cm3": 4.46, "volume_Å3_per_atom": 18.12, "magnetic_order": "ferromagnetic", "kind_of_order_is_decided_in_this_method": true, "net_moment_μB_per_formula_unit": 1.63, "dimensions_of_bonding": 3, "is_polar": false, "nearest_neighbours_Å": {"Sc–O": 2.08, "Sc–Ge": 2.78}, "neighbours": {"Sc1": "2 O at 2.08 Å (180° apart), 4 Ge at 2.91 Å and 8 Sc (4 at 2.94 and 4 at 3.28 Å)", "Sc2": "1 O at 2.54 Å, 5 Ge (1 at 2.78 and 4 at 2.98 Å) and 4 Sc at 3.28 Å", "Ge": "9 Sc (1 at 2.78, 4 at 2.91 and 4 at 2.98 Å)", "O": "6 Sc (4 at 2.08 and 2 at 2.54 Å) [OSc₆ octahedron, uneven bonds]"}, "lowest_mixture_of_other_formulas": [{"formula": "Sc5Ge3", "space_group": "P6_3/mcm", "share_of_atoms": 0.762, "formation_energy_eV_per_atom": -0.919, "structure_is_from": "the Materials Project"}, {"formula": "Sc2O3", "space_group": "Ia-3", "share_of_atoms": 0.238, "formation_energy_eV_per_atom": -3.857, "structure_is_from": "the Materials Project"}], "energy_above_that_mixture_meV_per_atom": 99}, "structure": {"cell": {"a": 4.156, "c": 14.692}, "sites": [["Sc", "4c", 0, 0.5, 0], ["Sc", "4e", 0, 0, 0.1728], ["Ge", "4e", 0, 0, 0.3618], ["O", "2a", 0, 0, 0]], "relaxed_in": "r²SCAN", "before_relaxation": {"source": "a calculated one from the Alexandria database", "space_group": "I4/mmm", "cell": {"a": 4.178, "c": 14.755}, "sites": [["Sc", "4c", 0, 0.5, 0], ["Sc", "4e", 0, 0, 0.1725], ["Ge", "4e", 0, 0, 0.3612], ["O", "2a", 0, 0, 0]]}}, "run_times": {"relaxation_and_ground_state": ["The learned potential PET-MAD, first guess at the structure, which DFT may not use (7 atoms): 11 s on 4 vCPUs (AMD EPYC).", "r²SCAN single point, 9 runs: from 7 s (7 atoms, 400 k-points, light settings) to 47 s (7 atoms, 800 k-points, spin-polarised) on 4 vCPUs, summing to 4.5 min.", "r²SCAN single point, 5 runs (14 atoms, spin-polarised): from 8 s (200 k-points, light settings) to 41 s (288 k-points, light settings) on 16 vCPUs, summing to 1.7 min.", "r²SCAN relaxation (7 atoms, 400 k-points, spin-polarised, 6 steps): 75 s on 16 vCPUs (AMD EPYC).", "r²SCAN single point with band energies (7 atoms, 800 k-points, bands at 172 k-points, spin-polarised): 21 s on 16 vCPUs (AMD EPYC).", "Together these used 71 vCPU-minutes."]}}